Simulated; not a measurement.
{"formula": "C10H11Cl2N3Pd", "space_group": "P-1", "property": "electric field gradients and quadrupole couplings", "method": {"name": "r²SCAN+rVV10", "program": "dft", "known_error": "In our tests on 74 crystals, 83 quadrupole couplings of various elements lay typically 10% from the measured ones, and within 25% four times in five, though small ones can be far off."}, "notes": ["The gradients are for atoms at rest. Vzz is the tensor's principal value of largest size. A coupling is the size of eQVzz/h, for the isotope's tabulated quadrupole moment Q (Stone, IAEA, INDC(NDS)-0833, 2021). A site's number counts its element's sites in the structure's order.", "Our tests had no ²H, and no ¹⁴N in a molecule. Where water or a CH₃, NH₃ or NH₄ group turns, a measured coupling is an average, and can be far smaller.", "The remaining notes are on the crystal's structure and ground state.", "In a crystal of molecules, the gap in r²SCAN+rVV10 was typically 35 to 45% narrower than by G₀W₀ in our tests."], "caution": "Some of these results are doubtful; see the notes after them.", "structure": {"cell": {"a": 7.939, "b": 8.574, "c": 9.075, "alpha": 103.38, "beta": 98.49, "gamma": 97.65}, "sites": [["Pd", "2i", 0.2273, 0.0048, 0.4226], ["C", "2i", 0.0987, 0.324, 0.3747], ["C", "2i", 0.1286, 0.2548, 0.0938], ["C", "2i", 0.186, 0.1315, 0.0029], ["C", "2i", 0.193, 0.0802, 0.2352], ["C", "2i", 0.2519, 0.3644, 0.5035], ["C", "2i", 0.3021, 0.8823, 0.0405], ["C", "2i", 0.3099, 0.524, 0.5889], ["C", "2i", 0.4482, 0.5589, 0.7108], ["C", "2i", 0.4669, 0.2764, 0.6493], ["C", "2i", 0.4716, 0.5675, 0.2592], ["N", "2i", 0.1348, 0.221, 0.2356], ["N", "2i", 0.2259, 0.026, 0.0922], ["N", "2i", 0.3288, 0.2421, 0.5351], ["H", "2i", -0.012, 0.2594, 0.4084], ["H", "2i", 0.0663, 0.4357, 0.349], ["H", "2i", 0.0807, 0.3596, 0.0693], ["H", "2i", 0.1982, 0.1069, 0.8832], ["H", "2i", 0.2417, 0.7842, 0.0829], ["H", "2i", 0.2494, 0.6206, 0.5575], ["H", "2i", 0.2789, 0.8496, 0.9151], ["H", "2i", 0.36, 0.5473, 0.1686], ["H", "2i", 0.441, 0.9091, 0.0861], ["H", "2i", 0.4943, 0.6837, 0.7778], ["H", "2i", 0.4725, 0.8254, 0.334], ["Cl", "2i", 0.0818, 0.742, 0.2964], ["Cl", "2i", 0.2944, 0.9283, 0.6573]], "relaxed_in": "r²SCAN+rVV10", "starting_structure": "a measured one from the Crystallography Open Database"}, "values": {"sites": {"Pd": {"Vzz_1e21_V_per_m2": null}, "C1": {"Vzz_1e21_V_per_m2": 3.58, "asymmetry": 0.51}, "C2": {"Vzz_1e21_V_per_m2": -2.26, "asymmetry": 0.79}, "C3": {"Vzz_1e21_V_per_m2": -2.68, "asymmetry": 0.4}, "C4": {"Vzz_1e21_V_per_m2": -2.84, "asymmetry": 0.23}, "C5": {"Vzz_1e21_V_per_m2": -2.45, "asymmetry": 0.97}, "C6": {"Vzz_1e21_V_per_m2": 3.91, "asymmetry": 0.11}, "C7": {"Vzz_1e21_V_per_m2": 3.05, "asymmetry": 0.25}, "C8": {"Vzz_1e21_V_per_m2": 3.89, "asymmetry": 0.08}, "C9": {"Vzz_1e21_V_per_m2": -3.26, "asymmetry": 0.93}, "C10": {"Vzz_1e21_V_per_m2": 2.86, "asymmetry": 0.08}, "N1": {"Vzz_1e21_V_per_m2": -5.21, "asymmetry": 0.22, "isotope": "14N", "quadrupole_coupling_size_MHz": 2.58, "highest_NQR_line_MHz": 2.07}, "N2": {"Vzz_1e21_V_per_m2": -5.08, "asymmetry": 0.06, "isotope": "14N", "quadrupole_coupling_size_MHz": 2.51, "highest_NQR_line_MHz": 1.92}, "N3": {"Vzz_1e21_V_per_m2": -3.75, "asymmetry": 0.13, "isotope": "14N", "quadrupole_coupling_size_MHz": 1.85, "highest_NQR_line_MHz": 1.45}, "H1": {"Vzz_1e21_V_per_m2": 2.48, "asymmetry": 0.05, "isotope": "2H", "quadrupole_coupling_size_MHz": 0.171, "highest_NQR_line_MHz": 0.131}, "H2": {"Vzz_1e21_V_per_m2": 2.61, "asymmetry": 0.1, "isotope": "2H", "quadrupole_coupling_size_MHz": 0.181, "highest_NQR_line_MHz": 0.14}, "H3": {"Vzz_1e21_V_per_m2": 2.99, "asymmetry": 0.09, "isotope": "2H", "quadrupole_coupling_size_MHz": 0.207, "highest_NQR_line_MHz": 0.16}, "H4": {"Vzz_1e21_V_per_m2": 2.77, "asymmetry": 0.09, "isotope": "2H", "quadrupole_coupling_size_MHz": 0.192, "highest_NQR_line_MHz": 0.148}, "H5": {"Vzz_1e21_V_per_m2": 2.71, "asymmetry": 0.07, "isotope": "2H", "quadrupole_coupling_size_MHz": 0.187, "highest_NQR_line_MHz": 0.143}, "H6": {"Vzz_1e21_V_per_m2": 2.75, "asymmetry": 0.06, "isotope": "2H", "quadrupole_coupling_size_MHz": 0.19, "highest_NQR_line_MHz": 0.145}, "H7": {"Vzz_1e21_V_per_m2": 2.7, "asymmetry": 0.09, "isotope": "2H", "quadrupole_coupling_size_MHz": 0.187, "highest_NQR_line_MHz": 0.144}, "H8": {"Vzz_1e21_V_per_m2": 2.92, "asymmetry": 0.06, "isotope": "2H", "quadrupole_coupling_size_MHz": 0.202, "highest_NQR_line_MHz": 0.154}, "H9": {"Vzz_1e21_V_per_m2": 2.68, "asymmetry": 0.07, "isotope": "2H", "quadrupole_coupling_size_MHz": 0.185, "highest_NQR_line_MHz": 0.142}, "H10": {"Vzz_1e21_V_per_m2": 2.84, "asymmetry": 0.03, "isotope": "2H", "quadrupole_coupling_size_MHz": 0.196, "highest_NQR_line_MHz": 0.149}, "H11": {"Vzz_1e21_V_per_m2": 2.79, "asymmetry": 0.09, "isotope": "2H", "quadrupole_coupling_size_MHz": 0.193, "highest_NQR_line_MHz": 0.149}, "Cl1": {"Vzz_1e21_V_per_m2": 18.2, "asymmetry": 0.12, "Vzz_axis": "towards a neighbouring Pd", "isotope": "35Cl", "quadrupole_coupling_size_MHz": 36.0, "highest_NQR_line_MHz": 18.0}, "Cl2": {"Vzz_1e21_V_per_m2": 12.5, "asymmetry": 0.23, "Vzz_axis": "towards a neighbouring Pd", "isotope": "35Cl", "quadrupole_coupling_size_MHz": 24.7, "highest_NQR_line_MHz": 12.5}}}, "ground_state": {"method": "r²SCAN+rVV10", "program": "dft", "energy_above_hull_meV_per_atom": 239, "magnetic_order": "none"}, "notes_on_the_results": {"notes": ["In 10²¹ V/m², Vzz comes out as −8.26 (asymmetry 0.51) at Pd. That isn't given as a value, since it's what is left of large parts that cancel, on which our codes have disagreed.", "By Löwdin's projections, Cl1's p orbital along the axis of Vzz holds 1.66 electrons, and the two across it 1.95 each on average; Cl2's p orbital along the axis of Vzz holds 1.74 electrons, and the two across it 1.94 each on average. These counts move charge from anions to cations, so they compare only between sites with like neighbours, and to about 0.03 electron. In our tests such counts followed large changes of a gradient, but not always those of about 10%.", "Where the asymmetry is near 1, Vzz's sign and axis say little.", "The remaining notes are on the crystal's structure and ground state.", "Its volume ends 6% smaller and its cell's a ends 6% shorter than in the measured structure from which it began. The calculation leaves out thermal and zero-point expansion."]}, "run_times": {"this_property": ["r²SCAN+rVV10 single point with electric field gradients (54 atoms, 80 k-points): 16 s on 16 vCPUs (AMD EPYC).", "r²SCAN+rVV10 single point (54 atoms, 80 k-points): 60 s on 16 vCPUs (Intel Xeon).", "Together these used 20 vCPU-minutes."]}}